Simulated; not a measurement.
{"formula": "Hg3ZrSe2Cl6", "space_group": "P-3m1", "property": "effective masses", "method": {"name": "r²SCAN+rVV10 without spin–orbit coupling or phonons, as the bare bands' conductivity masses, averaged over each edge's carriers at 300 K", "program": "The DFT code and BoltzTraP2 26.3.1", "known_error": "In our tests against HSE06 with spin–orbit coupling, r²SCAN's mean masses were 8% off for the electrons of 12 semiconductors and 13% off for the holes of nine, which were mostly too light."}, "notes": ["A carrier's mass is the harmonic mean over directions.", "The distance to the next band is the least at one k-point, among the states within 0.1 eV of the edge.", "Spin–orbit coupling on its heavy atoms can change the masses markedly.", "The remaining notes are on the crystal's structure and ground state.", "The gap of a halide in r²SCAN+rVV10 is typically 25 to 35% too narrow, by our tests."], "values": {"electron_mass_mₑ": 1.1, "electron_masses_by_direction_mₑ": {"in the ab plane": 0.91, "along c": 1.9}, "electron_density_of_states_mass_mₑ": 2.4, "effective_density_of_conduction_states_at_300_K_per_cm3": 9.1e+19, "conduction_bottom_at": "L", "distance_to_the_next_conduction_band_eV": 0.43, "hole_mass_mₑ": 1.8, "hole_masses_by_direction_mₑ": {"in the ab plane": 1.9, "along c": 1.6}, "hole_density_of_states_mass_mₑ": 3.9, "effective_density_of_valence_states_at_300_K_per_cm3": 1.9e+20, "valence_top_at": "H", "distance_to_the_next_valence_band_eV": 0.0}, "structure": {"cell": {"a": 7.59, "c": 6.862}, "sites": [["Hg", "3e", 0.5, 0, 0], ["Zr", "1b", 0, 0, 0.5], ["Se", "2d", "1/3", "2/3", 0.1825], ["Cl", "6i", 0.1553, 0.8447, 0.703]], "relaxed_in": "r²SCAN+rVV10", "starting_structure": "a calculated one from the Alexandria database"}, "ground_state": {"method": "r²SCAN+rVV10", "program": "dft", "energy_above_hull_meV_per_atom": 11, "magnetic_order": "none"}, "notes_on_the_results": {"notes": ["The remaining notes are on the crystal's structure and ground state.", "The crystal lies 11 meV per atom above another structure of this formula, a measured one (COD 1534933) in space group P2_1/c."]}, "run_times": {"this_property": ["r²SCAN+rVV10 single point with band energies (12 atoms, 36 k-points, bands at 27 k-points): 17 s on 4 vCPUs (Intel Xeon).", "r²SCAN+rVV10 single point with band energies, 4 runs (12 atoms, 36 k-points): from 18 s (bands at 171 k-points) to 68 s (bands at 320 k-points) on 16 vCPUs (Intel Xeon), summing to 2.1 min.", "BoltzTraP2, band interpolation and Boltzmann transport (12 atoms, 6 bands, 419 irreducible k-points): 5 s on 4 vCPUs (AMD EPYC).", "Together these used 35 vCPU-minutes."]}}